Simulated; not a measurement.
{"formula": "Rb2HgO", "space_group": "Cm", "property": "relaxed structure and formation energy", "method": {"name": "r²SCAN+rVV10", "program": "dft"}, "notes": ["A learned potential took the relaxation's first steps, and DFT finished it. No distortion of lower symmetry was looked for, except any that an order of spins or orbitals brings, so the crystal may be unstable against one.", "The values with spin–orbit coupling rest on a further run, with no atom moved. All the others leave it out.", "The hull is built from a list of measured and predicted phases of these elements, in the same method. Most of those were relaxed by a learned potential and then loosely by DFT, which in a few left the potential's cell as it was.", "A label such as Rb1 counts that element's sites, in the structure's order.", "The formation energy is relative to bcc Rb, solid Hg and O₂ molecules.", "Our list of phases has no other structure of this formula, so none was compared.", "Without spin–orbit coupling, a narrow gap in r²SCAN+rVV10 of a compound of Sb, Te, Hg or Tl can be too wide as well as too narrow."], "values": {"formation_energy_eV_per_atom": -0.809, "energy_above_hull_meV_per_atom": 75, "cohesive_energy_eV_per_atom": 2.12, "band_gap_eV": 1.02, "gap_is_direct": false, "least_direct_gap_eV": 1.36, "density_g_per_cm3": 5.14, "volume_Å3_per_atom": 31.3, "magnetic_order": "none", "formation_energy_with_spin_orbit_eV_per_atom": -0.808, "band_gap_with_spin_orbit_eV": 1.02, "least_direct_gap_with_spin_orbit_eV": 1.36, "dimensions_of_bonding": 3, "is_polar": true, "nearest_neighbours_Å": {"Hg–O": 2.25, "Rb–O": 2.76}, "neighbours": {"Rb1": "2 O at 2.76 Å (92° apart)", "Rb2": "3 O (2 at 2.80 and 1 at 2.90 Å) [RbO₃, with angles of 90 and 133°]", "Hg": "1 O at 2.25 Å", "O": "1 Hg at 2.25 Å and 5 Rb (2 at 2.76, 2 at 2.80 and 1 at 2.90 Å) [OHgRb₅ trigonal prism]"}, "shortest_distances_of_other_pairs_Å": {"Rb–Rb": 3.28, "Rb–Hg": 3.37, "Hg–Hg": 3.95}, "lowest_mixture_of_other_formulas": [{"formula": "Rb2O", "space_group": "Fm-3m", "share_of_atoms": 0.562, "formation_energy_eV_per_atom": -1.123, "structure_is_from": "the Materials Project"}, {"formula": "Rb2Hg7", "space_group": "P-3m1", "share_of_atoms": 0.281, "formation_energy_eV_per_atom": -0.236, "structure_is_from": "the Materials Project"}, {"formula": "Rb2HgO2", "space_group": "I4/mmm", "share_of_atoms": 0.156, "formation_energy_eV_per_atom": -1.188, "structure_is_from": "the Materials Project"}], "energy_above_that_mixture_meV_per_atom": 75}, "structure": {"cell": {"a": 9.682, "b": 3.952, "c": 6.766, "beta": 104.75}, "sites": [["Rb", "2a", 0, 0, 0], ["Rb", "2a", 0.3129, 0, 0.3317], ["Hg", "2a", 0.6507, 0, 0.6277], ["O", "2a", 0.6019, 0, 0.2837]], "relaxed_in": "r²SCAN+rVV10", "before_relaxation": {"source": "a calculated one from the Alexandria database", "space_group": "Cm", "cell": {"a": 9.902, "b": 4.13, "c": 7.026, "beta": 104.63}, "sites": [["Rb", "2a", 0, 0, 0], ["Rb", "2a", 0.3095, 0, 0.3331], ["Hg", "2a", 0.6477, 0, 0.6146], ["O", "2a", 0.6006, 0, 0.2719]]}}, "notes_on_the_results": {"notes": ["The strongest bonds, judged by their lengths, form a three-dimensional network only if contacts that aren't among the listed neighbours are counted too, of which the shortest is Rb–Hg at 3.67 Å.", "The relaxed crystal is itself among the listed phases, one from Alexandria.", "No moments survive from a start with parallel spins.", "The band gap is indirect, from a point near k = (0.09, 0.55, −0.5) to the zone-boundary point k = (1, 0, 0). The least direct gap lies at the zone-boundary point k = (0.5, 0.5, −0.5). Here k is in the reciprocal axes of the conventional cell."], "on_the_method": {"known_error": "On compounds with a large volume per atom in our tests, it missed measured formation enthalpies by 0.06 eV per atom and volumes by 1.7% on average. Its competing phases and elements may have used any of our builds. Put on one zero, their energies agreed within 0.13 meV per atom in nine of ten, but about one magnetic run in fifty ended in another state."}}, "run_times": {"relaxation_and_ground_state": ["The learned potential PET-MAD, first guess at the structure, which DFT may not use (4 atoms): 9 s on 4 vCPUs (AMD EPYC).", "r²SCAN+rVV10 single point, 3 runs (4 atoms): from 6 s (50 k-points) to 19 s (300 k-points) on 4 vCPUs (Intel Xeon), summing to 43 s.", "r²SCAN+rVV10 relaxation (4 atoms, 72 k-points, 6 steps): 16 s on 4 vCPUs (Intel Xeon).", "r²SCAN+rVV10 single point with band energies, 3 runs (4 atoms, 72 k-points): from 8 s (bands at 15 k-points) to 24 s (bands at 157 k-points) on 4 vCPUs (Intel Xeon), summing to 44 s.", "r²SCAN+rVV10+SOC single point with band energies (4 atoms, 50 k-points, bands at 11 k-points): 13 s on 4 vCPUs (Intel Xeon).", "Together these used 8.3 vCPU-minutes."]}}